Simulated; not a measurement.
{"formula": "Ba3ScZr2O9", "space_group": "P-3m1", "property": "relaxed structure and formation energy", "method": {"name": "r²SCAN", "program": "dft", "known_error": "On oxides and halides in our tests, it missed measured formation enthalpies by 0.07 eV per atom and volumes by 1% on average. Its competing phases and elements may have used any of our builds. Put on one zero, their energies agreed within 0.13 meV per atom in nine of ten, but about one magnetic run in fifty ended in another state."}, "notes": ["A learned potential took the relaxation's first steps, and DFT finished it. No distortion of lower symmetry was looked for, except any that an order of spins or orbitals brings, so the crystal may be unstable against one.", "The hull is built from a list of measured and predicted phases of these elements, in the same method. Most of those were relaxed by a learned potential and then loosely by DFT, which in a few left the potential's cell as it was.", "In our tests the cohesive energies of 22 transition metals missed by 0.4 eV per atom on average, and a compound carries its elements' errors in proportion.", "The states at the Fermi level are averaged over about 0.1 eV.", "A label such as Ba1 counts that element's sites, in the structure's order.", "The formation energy is relative to bcc Ba, hcp Sc (ferromagnetic in r²SCAN, unlike the real metal; the moments lower that metal by about 40 meV per Sc atom), ω-Zr (lower in r²SCAN than its usual form) and O₂ molecules.", "Our list of phases has no other structure of this formula, so none was compared.", "r²SCAN can give a metal moments that are too large, or that the real one lacks, and can choose the wrong order."], "caution": "Some of these results are doubtful; see the notes after them.", "values": {"formation_energy_eV_per_atom": -3.413, "energy_above_hull_meV_per_atom": 33, "cohesive_energy_eV_per_atom": 6.55, "band_gap_eV": 0.0, "states_at_fermi_level_per_eV_per_atom": 0.36, "unenhanced_sommerfeld_coefficient_mJ_per_K2_per_mol_of_atoms": 0.84, "density_g_per_cm3": 5.85, "volume_Å3_per_atom": 14.82, "magnetic_order": "ferromagnetic", "kind_of_order_is_decided_in_this_method": false, "net_moment_μB_per_formula_unit": 1.0, "dimensions_of_bonding": 3, "is_polar": false, "nearest_neighbours_Å": {"Zr–O": 2.08, "Sc–O": 2.11, "Ba–O": 2.95}, "neighbours": {"Ba1": "12 O at 2.97 Å [BaO₁₂ cuboctahedron]", "Ba2": "12 O (3 at 2.95, 6 at 2.97 and 3 at 2.99 Å) [BaO₁₂ cuboctahedron]", "Sc": "6 O at 2.11 Å [ScO₆ octahedron]", "Zr": "6 O (3 at 2.08 and 3 at 2.11 Å) [ZrO₆ octahedron]", "O1": "2 Zr at 2.11 Å (180° apart) and 4 Ba (2 at 2.97 and 2 at 2.99 Å)", "O2": "1 Zr at 2.08 Å, 1 Sc at 2.11 Å (Zr–O–Sc 179°) and 4 Ba (1 at 2.95 and 3 at 2.97 Å)"}, "shortest_distances_of_other_pairs_Å": {"Ba–Zr": 3.59, "Ba–Sc": 3.63}, "lowest_mixture_of_other_formulas": [{"formula": "BaZrO3", "space_group": "Pm-3m", "share_of_atoms": 0.667, "formation_energy_eV_per_atom": -3.596, "structure_is_from": "the Materials Project"}, {"formula": "BaSc2O4", "space_group": "C2/c", "share_of_atoms": 0.233, "formation_energy_eV_per_atom": -3.602, "structure_is_from": "the Materials Project"}, {"formula": "BaO2", "space_group": "I4/mmm", "share_of_atoms": 0.1, "formation_energy_eV_per_atom": -2.087, "structure_is_from": "the Materials Project"}], "energy_above_that_mixture_meV_per_atom": 33}, "structure": {"cell": {"a": 5.938, "c": 7.279}, "sites": [["Ba", "1a", 0, 0, 0], ["Ba", "2d", "1/3", "2/3", 0.337], ["Sc", "1b", 0, 0, 0.5], ["Zr", "2d", "1/3", "2/3", 0.8305], ["O", "3e", 0.5, 0, 0], ["O", "6i", 0.1672, 0.8328, 0.6674]], "relaxed_in": "r²SCAN", "before_relaxation": {"source": "a calculated one from the Alexandria database", "space_group": "P-3m1", "cell": {"a": 6.005, "c": 7.362}, "sites": [["Ba", "1a", 0, 0, 0], ["Ba", "2d", "1/3", "2/3", 0.3367], ["Sc", "1b", 0, 0, 0.5], ["Zr", "2d", "1/3", "2/3", 0.8296], ["O", "3e", 0.5, 0, 0], ["O", "6i", 0.1669, 0.8331, 0.667]]}}, "notes_on_the_results": {"notes": ["Through its 12 O, Ba1 shares faces with 6 Ba, 2 Sc and 6 Zr, and corners with 12 Ba. Through its 12 O, Ba2 shares faces with 6 Ba, 3 Sc and 5 Zr, and corners with 12 Ba. Through its 6 O, Sc shares faces with 8 Ba, and corners with 6 Zr. Through its 6 O, Zr shares faces with 8 Ba, and corners with 3 Sc and 3 Zr (Zr–O–Zr 180°).", "The magnetic order is undecided, since the lowest states are too close to rank with confidence.", "Its Fermi level lies about 0.2 eV below a gap of about 3.9 eV, with 1 hole between them for every 15 atoms. The crystal's carriers and moments are those of holes in its anions' p bands. A functional without exact exchange spreads such holes too far, and so can a hybrid on the same symmetric structure. A real crystal would probably trap them, on single anions or in bonds between two, and not be a magnetic metal."]}, "run_times": {"relaxation_and_ground_state": ["The learned potential PET-MAD, first guess at the structure, which DFT may not use (15 atoms): 13 s on 4 vCPUs (Intel Xeon).", "r²SCAN single point, 4 runs (15 atoms): from 10 s (144 k-points, light settings) to 32 s (144 k-points, spin-polarised, light settings) on 4 vCPUs (AMD EPYC), summing to 77 s.", "r²SCAN single point, 6 runs: from 7 s to 24 s (both of those: 30 atoms, 72 k-points, spin-polarised, light settings) on 16 vCPUs (AMD EPYC), summing to 94 s.", "r²SCAN relaxation (15 atoms, 240 k-points, spin-polarised, 5 steps): 13 s on 16 vCPUs (AMD EPYC).", "r²SCAN single point with band energies, 2 runs (15 atoms, 525 k-points, spin-polarised): 16 s (bands at 18 k-points) and 36 s (bands at 117 k-points) on 16 vCPUs (AMD EPYC).", "Together these used 48 vCPU-minutes."]}}